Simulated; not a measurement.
{"formula": "VF4", "space_group": "P2_1/c", "property": "Bader charges", "method": {"name": "r²SCAN+U+rVV10 (U = 1 eV on V), with Bader's analysis of the density", "program": "our DFT code", "known_error": "In our tests on over 100 crystals, our DFT code's and VASP's mean charges of an element differed by 0.01 e in the median, and by about 0.3 e at most, in perchlorates, where our DFT code's match a calculation with all the electrons."}, "notes": ["Sites are numbered by element in the order of the structure's list, and are given only where an element's atoms differ by 0.05 e or more.", "A Bader charge is not an oxidation state: in a salt it's usually smaller, and in an alloy it also counts how the atoms share the space.", "Our own script averages the atoms' charges, and gives any maximum of the density on a bond between two like atoms of a non-metal or metalloid to those atoms.", "The remaining notes are on the crystal's structure and ground state.", "In our tests on five chlorides and bromides, the gap in r²SCAN with a U was up to 1.5 eV too narrow. We have tested no fluoride, whose gap may be several eV too narrow.", "r²SCAN+U+rVV10 can choose the wrong magnetic order, or give one to a crystal that really has none.", "A U can give moments to a compound with one d electron that really has none, as it does the metal SrVO₃, and VO₂, whose ions really pair."], "values": {"mean_charges_e": {"V": 2.44, "F": -0.61}, "charges_of_unlike_sites_e": {"F1": -0.68, "F2": -0.54}, "mean_basin_volumes_Å3": {"V": 6.6, "F": 13.4}}, "structure": {"cell": {"a": 5.205, "b": 4.931, "c": 5.333, "beta": 118.09}, "sites": [["V", "2a", 0, 0, 0], ["F", "4e", 0.1056, 0.1878, 0.3516], ["F", "4e", 0.3503, 0.6253, 0.6355]], "relaxed_in": "r²SCAN+U+rVV10 (U = 1 eV on V)", "starting_structure": "a measured one from the Crystallography Open Database"}, "ground_state": {"method": "r²SCAN+U+rVV10", "program": "our DFT code", "energy_above_hull_meV_per_atom": 0, "magnetic_order": "antiferromagnetic"}, "notes_on_the_results": {"notes": ["The remaining notes are on the crystal's structure and ground state.", "Its volume ends 6% smaller than in the measured structure from which it began. The calculation leaves out thermal and zero-point expansion."]}, "run_times": {"this_property": ["Our DFT code, r²SCAN+U+rVV10 single point with Bader charges (10 atoms, 300 k-points, spin-polarised): 17 s on 16 vCPUs (AMD EPYC)."]}}